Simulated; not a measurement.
{"formula": "C19H13BrO3S", "space_group": "P-1", "property": "point defect", "of": {"defect": "Cl on O's site", "site": ["O", "2i", 0.2526, 0.8382, 0.402]}, "method": {"name": "r²SCAN+rVV10 supercell at one k-point, searched from several starting structures in PBEsol, relaxed in VASP, given its energies by single points in our DFT code, corrected for its size, and set against HSE06's band edges", "program": "VASP 6.6.1 for the supercells' structures, with our DFT code for their energies, our DFT code for the band edges and the permittivity, and pydefect 0.10.1 for the correction", "known_error": "Twenty donors' levels were 0.15 eV from measured ones on average, but the seven deeper than 0.1 eV were 0.4 off and the worst 1.4; formation energies were 0.5 eV off for Schottky and Frenkel pairs, nearly all in halides, and a like calculation of neutral oxygen vacancies was 0.8 eV off. All those tests but the oxygen vacancies' had VASP's energies for the supercells, and not our DFT code's. The cells weren't relaxed again in our DFT code, which would usually change the energies only slightly. A capture's relaxation and emission peak are more sensitive to that."}, "notes": ["Charges from +1 to −1 were calculated, in a supercell of 148 atoms whose images lie 11.6 Å apart. There, at one mean-value k-point, away from Γ, VASP relaxed 13 defect structures with PBEsol, and then, with r²SCAN+rVV10, the best at each charge that the defect held. A relaxation stops, often at its first step in the second functional, once it is predicted to gain under 4 meV more in the first or 8 meV in the second, and that gain is counted. One that runs out of steps may have up to 50 meV left. The size correction (after Kumagai and Oba) uses a static permittivity of 2.8 to 3.9 by axis. Of three sites it is on the one that is lowest at a charge of +1, by 0.03 and 0.77 eV in PBEsol. Its other charges were started only there, and on another site its levels may differ.", "The remaining notes are on the crystal's structure and ground state.", "In a crystal of molecules, the gap in r²SCAN+rVV10 was typically 35 to 45% narrower than by G₀W₀ in our tests."], "caution": "Some of these results are doubtful; see the notes after them.", "structure": {"cell": {"a": 6.767, "b": 10.85, "c": 11.089, "alpha": 109.08, "beta": 103.18, "gamma": 91.89}, "sites": [["C", "2i", 0.0184, 0.2287, 0.4026], ["C", "2i", 0.1022, 0.1244, 0.4335], ["C", "2i", 0.1275, 0.3526, 0.4481], ["C", "2i", 0.1948, 0.1844, 0.9051], ["C", "2i", 0.1905, 0.3677, 0.8227], ["C", "2i", 0.2157, 0.1342, 0.0056], ["C", "2i", 0.2141, 0.321, 0.9301], ["C", "2i", 0.2123, 0.4989, 0.8425], ["C", "2i", 0.2583, 0.221, 0.1365], ["C", "2i", 0.2572, 0.4096, 0.064], ["C", "2i", 0.2566, 0.5835, 0.973], ["C", "2i", 0.2795, 0.355, 0.1649], ["C", "2i", 0.2762, 0.5469, 0.0838], ["C", "2i", 0.3023, 0.1442, 0.5092], ["C", "2i", 0.3134, 0.6715, 0.1922], ["C", "2i", 0.3176, 0.7694, 0.1388], ["C", "2i", 0.3264, 0.3724, 0.5253], ["C", "2i", 0.3493, 0.9142, 0.1909], ["C", "2i", 0.4138, 0.2677, 0.554], ["H", "2i", 0.0165, 0.0281, 0.398], ["H", "2i", 0.062, 0.4322, 0.4211], ["H", "2i", 0.1632, 0.119, 0.8033], ["H", "2i", 0.1528, 0.2964, 0.7235], ["H", "2i", 0.1988, 0.0288, 0.9835], ["H", "2i", 0.1953, 0.5376, 0.7628], ["H", "2i", 0.2023, 0.9538, 0.1872], ["H", "2i", 0.2741, 0.1829, 0.2169], ["H", "2i", 0.3099, 0.4197, 0.2661], ["H", "2i", 0.37, 0.0618, 0.5292], ["H", "2i", 0.4128, 0.4686, 0.5603], ["H", "2i", 0.4265, 0.9481, 0.1293], ["H", "2i", 0.4397, 0.9528, 0.2924], ["O", "2i", 0.228, 0.602, 0.3802], ["O", "2i", 0.2526, 0.8382, 0.402], ["O", "2i", 0.2828, 0.7166, 0.0065], ["S", "2i", 0.3256, 0.7112, 0.3598], ["Br", "2i", 0.2482, 0.7976, 0.7089]], "relaxed_in": "r²SCAN+rVV10", "starting_structure": "a measured one from the Crystallography Open Database"}, "values": {"host_band_gap_eV": 3.52, "stable_charges": [1, 0, -1], "transition_levels": [{"charges": "+1/0", "above_valence_band_eV": 0.54, "below_conduction_band_eV": 2.98}, {"charges": "0/-1", "above_valence_band_eV": 1.51, "below_conduction_band_eV": 2.01}], "formation_energy_with_fermi_level_at_valence_band_top_eV": {"+1": 1.19, "0": 1.72, "-1": 3.23}, "formation_energy_with_fermi_level_in_mid_gap_eV": 1.47, "growth_for_these_energies": {"chemical_potentials_from_elements_at_0_K_eV": {"Cl": -1.38, "O": -2.59}, "in_equilibrium_with": ["the phases into which the crystal would decompose, in its place", "elemental C", "solid CH₄ from the Materials Project", "solid (H₃O)Br·2H₂O from the Materials Project", "solid (H₃O)Br·3H₂O from the Materials Project", "solid (H₃O)Cl·2H₂O from the Materials Project"]}, "unpaired_electrons": {"+1": 0, "0": 1, "-1": 0}, "capture_of_a_carrier": {"charge_before": 0, "captures": "electron", "zero_phonon_line_eV": 2.01, "relaxation_energy_eV": 0.85, "mean_phonon_energy_meV": 47, "huang_rhys_factor": null, "classical_barrier_to_nonradiative_capture_eV": 0.4, "emission_peak_if_radiative_eV": 1.16, "emission_width_at_300_K_eV": 0.56}}, "ground_state": {"method": "r²SCAN+rVV10", "program": "our DFT code", "energy_above_hull_meV_per_atom": 237, "magnetic_order": "none"}, "notes_on_the_results": {"notes": ["Aligned by the mean electrostatic potential, HSE06's valence-band top lies 0.29 eV below r²SCAN+rVV10's, and its conduction-band bottom 0.35 eV above r²SCAN+rVV10's, whose gap is 2.88 eV with the supercell's settings. Unless it is said below, a deep level stays put while those edges move, so its depth changes by that edge's shift.", "The formation energies and levels are from single points in our DFT code with r²SCAN+rVV10, at the same k-point, on the structures that VASP relaxed: the perfect cell's and the defect's at charges of +1, 0 and −1. The elements' energies are our DFT code's too, as the chemical potentials are. The structures, the spins, the orbitals that decide which states count and the relaxation that follows a capture are VASP's. So are r²SCAN's own gap and band edges above, and the energy by which the perfect crystal traps a carrier, which therefore compares only roughly with the energies here.", "At a charge of +1, it has 1 S at 2.00 Å, where O had 1 S at 1.45 Å, and lies 0.3 Å off the site. At a charge of 0, with one unpaired electron and 67% of the atoms' spin on one Cl and one S, it has 4 H at 2.38 to 2.74 Å and 1 S at 2.46 Å, where O had 1 S at 1.45 Å and 3 H at 2.37 to 2.65 Å, and lies 0.8 Å off the site. At a charge of −1, it has 3 H at 2.15 to 2.49 Å, where O had 1 S at 1.45 Å (of which 1 S is now 2.91 Å away), and lies 1.5 Å off the site.", "By these energies the crystal can't form from Br₂, H₂ and O₂ at 1000 K and 1 bar (−1.08 eV for Br, −0.71 eV for H and −1.10 eV for O), so, of the growths that its competing phases allow, the one that needs the least of those gases is taken, whether or not it is the best. These energies put the crystal 237 meV per atom above its competing phases of other formulas, so it is taken as level with them, which narrows the chemical potentials' range or fixes them.", "At a charge of 0 the defect can capture an electron from the conduction-band bottom, which frees 2.01 eV. The atoms then move, by 7.4 amu^½ Å in mass-weighted distance, and give 0.85 eV to phonons, so the emission peaks at 1.16 eV. Of that relaxation, 0.05 eV is the correction for the cell's size, mostly for the ions' polarisation beyond it. The motion and its forces are only those within the cell. By the forces that set off that motion, the phonons' mean energy is 47 meV, and so the Huang–Rhys factor is 18. That makes the band 0.47 eV wide at half its height in the cold, and 0.56 eV at 300 K. The two states' parabolas cross 0.40 eV up, which is the classical barrier to capture without light. Any error in HSE06's gap passes into these energies. Stiff modes rule the phonons' mean energy, and far softer ones the atoms' motion, so that Huang–Rhys factor can't be trusted. The electron is taken from its band's edge, though by this method it first traps itself in this crystal, by perhaps 0.21 eV, which would lower the zero-phonon line by as much. In our tests in GaN, this method's emission peaks were 0.15 to 0.9 eV too low.", "With the Fermi level less than 0.29 eV below the conduction-band bottom its energy is below zero, so it would form until it had pushed the Fermi level back. No growth is in equilibrium with so unstable a crystal. Its own atoms' chemical potentials are on average 0.24 eV higher than those that are used, and one element's may be many times that, which would shift the formation energies, but not the levels. The supercell's shape and volume were held, and the strain around this Cl reaches its images, so the formation energies may be too high or too low.", "Only the nearest neighbours are listed, so longer bonds may be left out. HSE06 often makes so wide a gap too narrow, by a few tenths of an eV or, in the widest, by over 2 eV, so levels may lie further from one edge or both than is given, and one just inside the true gap may be missed. The edges' error also passes into the formation energies of charged states, and of those with a shallow or localised carrier."]}, "run_times": {"this_property": ["Our DFT code, r²SCAN single point, 2 runs (74 atoms): 19 s (16 k-points) and 40 s (60 k-points) on 16 vCPUs (Intel Xeon).", "Our DFT code, r²SCAN single point with band energies, 3 runs (74 atoms): from 35 s (16 k-points, bands at 15 k-points) to 62 s (16 k-points, bands at 77 k-points) on 16 vCPUs (Intel Xeon), summing to 2.3 min.", "Our DFT code, HSE06 single point with band energies (74 atoms, 12 k-points, bands at 1 k-point): 4.8 min on 32 vCPUs (Intel Xeon).", "Our DFT code, r²SCAN DFPT Γ-point phonons, permittivity and Born charges with their ground state (74 atoms, 36 k-points, further k-points of its own for the field's response): 12 min on 16 vCPUs (Intel Xeon).", "pydefect, finite-size charge corrections, 14 runs: 2 to 3 s each on 4 vCPUs (AMD EPYC), summing to 40 s.", "Our DFT code, r²SCAN+rVV10 single point, 4 runs (148 atoms, 1 k-point): from 26 s to 2.3 min (spin-polarised) on 4 vCPUs (Intel Xeon), summing to 3.9 min.", "Our DFT code, r²SCAN+rVV10 single point with band energies (74 atoms, 40 k-points, bands at 4 k-points): 74 s on 16 vCPUs (Intel Xeon).", "Its runs, timed or not, include those on the perfect crystal, and any on an element, but not those behind its hull of competing phases."]}}